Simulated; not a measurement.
{"material": "PdGe on ZnO(000-1)", "family": "contacts to zinc oxide and gallium oxide", "design": {"semiconductor": "ZnO", "face": "(000-1)", "contact": "PdGe"}, "name": "PdGe on ZnO(000-1)", "semiconductor": "ZnO", "semiconductor_face": "(000-1)", "contact": "PdGe", "contact_structure": "MnP type", "contact_space_group": "Pnma", "spin": "none, so any magnetic order is left out", "terminating_element": null, "segregated_element": null, "method": "Periodic cells of alternating semiconductor and contact, each with two interfaces and its own orientation of the contact, which takes the strain. The learned potential PET-MAD chose each cell's endings and arrangement. Our DFT code then relaxed all but the semiconductor's middle in r²SCAN (PAW, 480 eV). A barrier joins r²SCAN's Fermi level to the bulk's HSE06 band edges through the electrostatic potential in that middle, with spin–orbit coupling in the valence edge. It is the named face's, and the interface energy is the mean of that face's and the opposite one's. The interface energy is against the bulk semiconductor and the strained contact, whose strain energy is the learned potential's, at the chemical potentials given, and against the pure element for any added atoms. A relaxation has settled once its forces are under 0.12 eV/Å and the next step promises under 0.03 eV, or once they are under 0.35 eV/Å and two steps have gained under 0.03 eV.", "check_against_measurements": {"summary": "This method failed its comparison with measurements on such contacts. Against published electron barriers of 28 contacts on ZnO and β-Ga₂O₃, it was 0.57 eV off (root mean square), and 0.28 eV too low on average. The difference between two contacts was 0.75 eV off, which is worse than the 0.25 eV of predicting none, as it makes barriers vary with the metal far more than measured ones do. Compounds and interface energies are unchecked. That comparison came before the search was made to favour stoichiometric faces, and a rerun of most of its cases was still worse than predicting none. The calculated gaps of ZnO and β-Ga₂O₃ are only 2.50 and 4.19 eV, against a measured 3.35 (as quoted in Allen's thesis, University of Canterbury, 2008) and 4.88 (as quoted by Mock et al., Physical Review B 96, 245205, 2017), so hole barriers are probably too low. So these values are this method's, and aren't known to be a real contact's.", "properties": {}}, "notes": ["on this polar face the barrier is rough, as the potential's slope in the semiconductor's middle is followed in a straight line to the face", "every interface is clean and at 0 K; the search lets the outer 3 to 4 Å of each crystal mix, which for a reactive metal can take up most or all of the contact, as that may be only 11 Å thick", "the search is short and can miss the lowest arrangement, and the barriers have no image lowering or band bending", "the k-mesh is shifted to leave out the zone's centre, so states at a band's very edge aren't sampled; a negative barrier means that the Fermi level lies in the band, and its size is rough", "VASP supplied the band edges' small steps from the k-mesh to the true extrema, and the spin–orbit shift", "the search could add or remove outer atoms, so the element that meets the contact needn't be the one that usually ends this face"], "caution": "Some of these results are doubtful; see the notes after them.", "electron_barrier_eV": 0.34, "hole_barrier_eV": 2.16, "hse06_band_gap_eV": 2.5, "interface_energy_J_per_m2": 0.4, "values_are": "means over the cells", "cells_without_a_result": 0, "barrier_standard_error_eV": 0.51, "barrier_standard_error_is": "from these cells' scatter", "chemical_potentials_against_the_elements_eV": {"Zn": -1.64, "O": -1.64, "Pd": -0.42, "Ge": -0.42}, "cells": [{"contact_face": "(010)", "contact_strains_percent": [3.1, -2.9], "area_angstrom2": 36.3, "formula": "Ge18O36Pd18Zn32", "electron_barrier_eV": -0.17, "hole_barrier_eV": 2.67, "interface_energy_J_per_m2": 0.28, "rough_electron_barrier_at_the_opposite_face_eV": 0.19, "k_mesh": [6, 4, 1], "largest_force_eV_per_angstrom": 0.095, "relaxation_settled": true, "thickest_mixed_layer_angstrom": 0.0, "contact_atoms": 36, "contact_atoms_over_3.6_angstrom_from_the_semiconductors": 26, "structure_from_the_learned_potential": {"lattice_angstrom": [[4.858, 2.805, 0.0], [-3.239, 5.61, 0.0], [0.505, -1.61, 38.253]], "species": ["Ge", "Ge", "Pd", "Pd", "Pd", "Pd", "Ge", "Ge", "O", "O", "O", "O", "Zn", "Zn", "Zn", "Zn", "O", "O", "O", "O", "Zn", "Zn", "Zn", "Zn", "O", "O", "O", "O", "Zn", "Zn", "Zn", "Zn", "O", "O", "O", "O", "Zn", "Zn", "Zn", "Zn", "O", "O", "O", "O", "Zn", "Zn", "Zn", "Zn", "O", "O", "O", "O", "Zn", "Zn", "Zn", "Zn", "O", "O", "O", "O", "Zn", "Zn", "Zn", "Zn", "O", "O", "O", "O", "Zn", "Zn", "Zn", "Zn", "O", "O", "O", "O", "Ge", "Ge", "Pd", "Pd", "Pd", "Pd", "Ge", "Ge", "Pd", "Ge", "Pd", "Ge", "Pd", "Pd", "Ge", "Ge", "Pd", "Ge", "Pd", "Ge", "Pd", "Pd", "Ge", "Ge", "Pd", "Ge", "Pd", "Ge"], "cartesian_positions_angstrom": [[-1.424, 3.358, -13.168], [2.184, 2.716, -13.171], [-1.855, 5.871, -13.052], [0.906, 6.701, -13.047], [0.315, 2.543, -11.675], [2.352, 4.625, -11.678], [-0.042, 5.687, -10.889], [1.654, 8.353, -10.89], [0.236, 4.106, -10.127], [3.669, 3.784, -10.126], [-1.645, 6.066, -9.985], [1.177, 6.782, -9.979], [0.003, 3.754, -8.203], [3.247, 3.745, -8.203], [1.618, 0.924, -8.028], [1.603, 6.559, -8.027], [1.63, 2.818, -7.57], [-1.609, 2.818, -7.568], [0.0, 5.593, -7.46], [4.838, 2.824, -7.461], [-1.61, 2.806, -5.561], [0.001, 5.6, -5.49], [-0.011, 0.011, -5.49], [1.622, 2.818, -5.562], [1.633, 6.543, -4.912], [1.622, 0.954, -4.912], [3.223, 3.754, -4.912], [0.001, 3.726, -4.912], [1.619, 6.545, -2.929], [1.619, 0.935, -2.929], [3.239, 3.74, -2.929], [0.0, 3.74, -2.929], [-1.619, 2.805, -2.296], [0.0, 5.61, -2.296], [0.0, 0.0, -2.296], [1.619, 2.805, -2.296], [-1.619, 2.805, -0.316], [0.0, 5.61, -0.316], [0.0, 0.0, -0.316], [1.619, 2.805, -0.316], [1.619, 6.545, 0.316], [1.619, 0.935, 0.316], [3.239, 3.74, 0.316], [0.0, 3.74, 0.316], [1.619, 6.545, 2.296], [1.619, 0.935, 2.296], [3.239, 3.74, 2.296], [0.0, 3.74, 2.296], [-1.619, 2.805, 2.929], [0.0, 5.61, 2.929], [0.0, 0.0, 2.929], [1.619, 2.805, 2.929], [-1.621, 2.801, 4.893], [-0.001, 5.605, 4.893], [-0.003, -0.003, 4.902], [1.618, 2.799, 4.902], [1.618, 6.537, 5.544], [1.623, 0.928, 5.545], [3.237, 3.742, 5.545], [-0.005, 3.738, 5.544], [1.619, 6.522, 7.501], [-0.014, 3.74, 7.501], [-1.608, 6.521, 7.508], [3.229, 3.751, 7.508], [1.61, 8.395, 8.113], [1.603, 2.796, 8.114], [-1.618, 2.817, 8.203], [0.016, 5.595, 8.203], [4.82, 2.846, 10.063], [1.647, 2.734, 10.064], [-0.017, 5.618, 10.167], [-1.611, 2.769, 10.168], [3.196, 3.723, 10.666], [-1.646, 6.499, 10.667], [0.019, 3.745, 10.868], [1.642, 6.543, 10.869], [0.42, 3.484, 12.714], [1.618, 7.021, 12.716], [2.873, 2.941, 12.841], [0.753, 1.001, 12.841], [1.48, 5.128, 14.347], [-1.287, 4.309, 14.35], [-0.631, 6.743, 14.482], [-0.942, 1.673, 14.485], [0.73, 0.892, 16.267], [1.687, 6.899, 16.219], [2.772, 2.969, 16.27], [0.356, 3.6, 16.22], [1.516, 5.106, 18.033], [-1.287, 4.348, 18.032], [-0.591, 6.739, 18.018], [-0.922, 1.708, 18.019], [0.741, 0.914, 19.792], [1.674, 6.932, 19.818], [2.796, 2.966, 19.79], [0.377, 3.57, 19.818], [1.532, 5.103, 21.59], [-1.28, 4.36, 21.595], [-0.607, 6.762, 21.597], [-0.91, 1.681, 21.599], [0.745, 0.886, 23.393], [1.688, 6.905, 23.395], [2.775, 2.982, 23.393], [0.366, 3.594, 23.396]]}, "structure_relaxed_in_r2scan": {"lattice_angstrom": [[4.858, 2.805, 0.0], [-3.239, 5.61, 0.0], [0.546, -1.58, 38.254]], "species": ["Ge", "Ge", "Pd", "Pd", "Pd", "Pd", "Ge", "Ge", "O", "O", "O", "O", "Zn", "Zn", "Zn", "Zn", "O", "O", "O", "O", "Zn", "Zn", "Zn", "Zn", "O", "O", "O", "O", "Zn", "Zn", "Zn", "Zn", "O", "O", "O", "O", "Zn", "Zn", "Zn", "Zn", "O", "O", "O", "O", "Zn", "Zn", "Zn", "Zn", "O", "O", "O", "O", "Zn", "Zn", "Zn", "Zn", "O", "O", "O", "O", "Zn", "Zn", "Zn", "Zn", "O", "O", "O", "O", "Zn", "Zn", "Zn", "Zn", "O", "O", "O", "O", "Ge", "Ge", "Pd", "Pd", "Pd", "Pd", "Ge", "Ge", "Pd", "Ge", "Pd", "Ge", "Pd", "Pd", "Ge", "Ge", "Pd", "Ge", "Pd", "Ge", "Pd", "Pd", "Ge", "Ge", "Pd", "Ge", "Pd", "Ge"], "cartesian_positions_angstrom": [[-1.468, 3.316, -13.239], [2.13, 2.694, -13.239], [-1.875, 5.826, -13.03], [0.861, 6.697, -13.03], [0.292, 2.546, -11.709], [2.344, 4.603, -11.709], [-0.05, 5.699, -10.882], [1.664, 8.338, -10.882], [0.26, 4.093, -10.16], [3.668, 3.801, -10.161], [-1.644, 6.048, -9.957], [1.171, 6.784, -9.956], [0.015, 3.758, -8.234], [3.258, 3.752, -8.234], [1.627, 0.926, -8.025], [1.61, 6.563, -8.025], [1.641, 2.825, -7.574], [-1.596, 2.821, -7.574], [0.009, 5.585, -7.451], [4.837, 2.833, -7.451], [-1.603, 2.808, -5.575], [0.006, 5.598, -5.488], [-0.009, 0.016, -5.488], [1.628, 2.822, -5.575], [1.641, 6.545, -4.907], [1.628, 0.958, -4.906], [3.225, 3.759, -4.905], [0.007, 3.722, -4.905], [1.619, 6.545, -2.929], [1.619, 0.935, -2.929], [3.239, 3.74, -2.929], [0.0, 3.74, -2.929], [-1.619, 2.805, -2.296], [0.0, 5.61, -2.296], [0.0, 0.0, -2.296], [1.619, 2.805, -2.296], [-1.619, 2.805, -0.316], [0.0, 5.61, -0.316], [0.0, 0.0, -0.316], [1.619, 2.805, -0.316], [1.619, 6.545, 0.316], [1.619, 0.935, 0.316], [3.239, 3.74, 0.316], [0.0, 3.74, 0.316], [1.619, 6.545, 2.296], [1.619, 0.935, 2.296], [3.239, 3.74, 2.296], [0.0, 3.74, 2.296], [-1.619, 2.805, 2.929], [0.0, 5.61, 2.929], [0.0, 0.0, 2.929], [1.619, 2.805, 2.929], [-1.618, 2.803, 4.895], [0.001, 5.607, 4.895], [-0.0, -0.002, 4.909], [1.621, 2.801, 4.909], [1.621, 6.536, 5.539], [1.627, 0.928, 5.542], [3.239, 3.745, 5.542], [-0.004, 3.74, 5.539], [1.624, 6.518, 7.506], [-0.015, 3.747, 7.506], [-1.598, 6.52, 7.517], [3.234, 3.761, 7.517], [1.613, 8.394, 8.092], [1.604, 2.799, 8.092], [-1.613, 2.822, 8.209], [0.024, 5.597, 8.209], [4.825, 2.844, 10.049], [1.645, 2.742, 10.049], [-0.017, 5.629, 10.191], [-1.602, 2.766, 10.191], [3.201, 3.715, 10.645], [-1.651, 6.51, 10.645], [0.037, 3.746, 10.871], [1.653, 6.559, 10.871], [0.439, 3.486, 12.711], [1.629, 7.034, 12.712], [2.89, 2.918, 12.872], [0.743, 1.027, 12.872], [1.472, 5.119, 14.344], [-1.297, 4.306, 14.344], [-0.614, 6.714, 14.5], [-0.96, 1.702, 14.501], [0.738, 0.905, 16.241], [1.684, 6.91, 16.226], [2.784, 2.971, 16.242], [0.36, 3.593, 16.226], [1.505, 5.099, 18.022], [-1.297, 4.342, 18.021], [-0.606, 6.74, 17.988], [-0.931, 1.694, 17.988], [0.739, 0.91, 19.768], [1.662, 6.929, 19.808], [2.79, 2.967, 19.768], [0.366, 3.562, 19.808], [1.499, 5.105, 21.578], [-1.294, 4.332, 21.579], [-0.621, 6.74, 21.547], [-0.938, 1.679, 21.547], [0.741, 0.889, 23.328], [1.704, 6.902, 23.378], [2.773, 2.978, 23.328], [0.366, 3.611, 23.378]]}}, {"contact_face": "(100)", "contact_strains_percent": [5.1, 3.1], "area_angstrom2": 72.7, "formula": "Ge36O81Pd38Zn72", "electron_barrier_eV": 0.85, "hole_barrier_eV": 1.65, "interface_energy_J_per_m2": 0.51, "rough_electron_barrier_at_the_opposite_face_eV": -0.32, "k_mesh": [4, 2, 1], "largest_force_eV_per_angstrom": 0.087, "relaxation_settled": true, "thickest_mixed_layer_angstrom": 1.3, "contact_atoms": 74, "contact_atoms_over_3.6_angstrom_from_the_semiconductors": 47, "structure_from_the_learned_potential": {"lattice_angstrom": [[6.478, 0.0, 0.0], [0.0, 11.219, 0.0], [0.991, -5.254, 42.126]], "species": ["Ge", "Ge", "Ge", "Pd", "Pd", "Pd", "Pd", "Pd", "Pd", "O", "Pd", "Ge", "Ge", "Ge", "Ge", "Ge", "Ge", "O", "O", "O", "O", "O", "O", "O", "O", "Zn", "Zn", "Zn", "Zn", "Zn", "Zn", "Zn", "Zn", "O", "O", "O", "O", "O", "O", "O", "O", "Zn", "Zn", "Zn", "Zn", "Zn", "Zn", "Zn", "Zn", "O", "O", "O", "O", "O", "O", "O", "O", "Zn", "Zn", "Zn", "Zn", "Zn", "Zn", "Zn", "Zn", "O", "O", "O", "O", "O", "O", "O", "O", "Zn", "Zn", "Zn", "Zn", "Zn", "Zn", "Zn", "Zn", "O", "O", "O", "O", "O", "O", "O", "O", "Zn", "Zn", "Zn", "Zn", "Zn", "Zn", "Zn", "Zn", "O", "O", "O", "O", "O", "O", "O", "O", "Zn", "Zn", "Zn", "Zn", "Zn", "Zn", "Zn", "Zn", "O", "O", "O", "O", "O", "O", "O", "O", "Zn", "Zn", "Zn", "Zn", "Zn", "Zn", "Zn", "Zn", "O", "O", "O", "O", "O", "O", "O", "O", "Zn", "Zn", "Zn", "Zn", "Zn", "Zn", "Zn", "Zn", "O", "O", "O", "O", "O", "O", "O", "O", "Zn", "Zn", "Zn", "Zn", "Zn", "Zn", "Zn", "Zn", "O", "O", "O", "O", "O", "O", "O", "O", "Ge", "Pd", "Pd", "Pd", "Pd", "Pd", "Pd", "Pd", "Ge", "Ge", "Ge", "Ge", "Ge", "Pd", "Pd", "Pd", "Pd", "Pd", "Pd", "Ge", "Ge", "Ge", "Ge", "Ge", "Ge", "Pd", "Pd", "Pd", "Pd", "Pd", "Pd", "Ge", "Ge", "Ge", "Ge", "Ge", "Ge", "Pd", "Pd", "Pd", "Pd", "Pd", "Pd", "Ge", "Ge", "Ge", "Ge", "Ge", "Ge", "Pd", "Pd", "Pd", "Pd", "Pd", "Pd", "Ge", "Ge", "Ge"], "cartesian_positions_angstrom": [[5.646, 7.106, -16.68], [5.56, 3.205, -16.419], [5.65, 10.716, -16.321], [1.687, 6.735, -15.835], [1.664, 10.794, -15.676], [3.952, 8.927, -15.736], [2.123, 3.477, -15.672], [4.003, 1.255, -15.556], [4.266, 5.266, -15.566], [0.096, 2.889, -14.872], [0.058, 8.658, -14.913], [5.509, 1.846, -13.784], [5.164, 6.933, -13.775], [1.92, 0.874, -13.578], [3.286, 3.819, -13.52], [3.125, 9.239, -13.491], [1.603, 6.502, -13.462], [0.212, 0.901, -12.731], [4.862, 3.225, -12.697], [2.32, 2.45, -12.668], [1.902, 8.144, -12.637], [-0.004, 6.236, -12.619], [4.55, 8.313, -12.633], [2.79, 10.791, -12.535], [2.638, 5.256, -12.518], [0.014, 0.084, -10.82], [1.678, 2.783, -10.767], [4.872, 2.852, -10.717], [6.45, 5.612, -10.708], [4.858, 8.398, -10.667], [1.616, 8.426, -10.66], [3.23, 11.195, -10.614], [3.172, 5.608, -10.589], [6.469, 9.425, -10.217], [4.853, 0.96, -10.187], [0.067, 3.738, -10.181], [1.616, 0.941, -10.09], [4.82, 6.521, -10.1], [3.258, 3.731, -10.064], [1.564, 6.569, -10.047], [3.246, 9.326, -10.047], [0.026, 3.738, -8.158], [6.477, 9.379, -8.173], [4.866, 0.947, -8.158], [1.616, 0.945, -8.108], [4.852, 6.54, -8.095], [3.246, 3.736, -8.082], [1.599, 6.556, -8.064], [3.242, 9.349, -8.065], [3.253, 0.02, -7.523], [4.886, 2.808, -7.534], [4.884, 8.42, -7.526], [6.469, 0.008, -7.532], [1.595, 8.44, -7.511], [3.228, 5.617, -7.499], [6.463, 5.593, -7.51], [1.621, 2.81, -7.502], [-0.006, 5.604, -5.519], [1.611, 8.425, -5.516], [-0.004, 0.004, -5.536], [1.619, 2.805, -5.515], [3.236, 5.611, -5.508], [4.866, 8.419, -5.528], [3.244, 0.009, -5.527], [4.867, 2.804, -5.538], [4.858, 6.552, -4.915], [6.474, 9.361, -4.911], [4.861, 0.94, -4.916], [6.478, 3.739, -4.91], [1.613, 6.551, -4.917], [3.242, 9.354, -4.923], [1.618, 0.932, -4.918], [3.246, 3.738, -4.917], [4.858, 6.545, -2.929], [6.478, 9.35, -2.929], [4.858, 0.935, -2.929], [6.478, 3.74, -2.929], [1.619, 6.545, -2.929], [3.239, 9.35, -2.929], [1.619, 0.935, -2.929], [3.239, 3.74, -2.929], [0.0, 5.61, -2.296], [1.619, 8.415, -2.296], [0.0, 0.0, -2.296], [1.619, 2.805, -2.296], [3.239, 5.61, -2.296], [4.858, 8.415, -2.296], [3.239, 0.0, -2.296], [4.858, 2.805, -2.296], [0.0, 5.61, -0.316], [1.619, 8.415, -0.316], [0.0, 0.0, -0.316], [1.619, 2.805, -0.316], [3.239, 5.61, -0.316], [4.858, 8.415, -0.316], [3.239, 0.0, -0.316], [4.858, 2.805, -0.316], [4.858, 6.545, 0.316], [6.478, 9.35, 0.316], [4.858, 0.935, 0.316], [6.478, 3.74, 0.316], [1.619, 6.545, 0.316], [3.239, 9.35, 0.316], [1.619, 0.935, 0.316], [3.239, 3.74, 0.316], [4.858, 6.545, 2.296], [6.478, 9.35, 2.296], [4.858, 0.935, 2.296], [6.478, 3.74, 2.296], [1.619, 6.545, 2.296], [3.239, 9.35, 2.296], [1.619, 0.935, 2.296], [3.239, 3.74, 2.296], [0.0, 5.61, 2.929], [1.619, 8.415, 2.929], [0.0, 0.0, 2.929], [1.619, 2.805, 2.929], [3.239, 5.61, 2.929], [4.858, 8.415, 2.929], [3.239, 0.0, 2.929], [4.858, 2.805, 2.929], [-0.0, 5.609, 4.911], [1.614, 8.406, 4.914], [-0.001, -0.003, 4.911], [1.617, 2.806, 4.914], [3.242, 5.611, 4.906], [4.849, 8.414, 4.904], [3.242, -0.008, 4.907], [4.854, 2.796, 4.899], [4.859, 6.548, 5.54], [6.469, 9.344, 5.528], [4.856, 0.936, 5.538], [6.466, 3.736, 5.53], [1.623, 6.535, 5.541], [3.233, 9.344, 5.539], [1.623, 0.932, 5.518], [3.244, 3.742, 5.532], [3.268, 3.747, 7.503], [4.87, 6.573, 7.514], [1.645, 0.912, 7.493], [3.223, 9.337, 7.52], [6.429, 3.733, 7.504], [4.856, 0.936, 7.517], [1.632, 6.514, 7.522], [6.445, 9.335, 7.504], [1.619, 2.816, 8.044], [1.593, 8.396, 8.109], [0.01, -0.002, 8.094], [6.471, 5.6, 8.124], [3.252, 11.206, 8.14], [3.272, 5.603, 8.164], [4.837, 8.422, 8.188], [4.839, 2.791, 8.215], [1.552, 2.806, 9.974], [1.523, 8.394, 10.075], [0.043, 11.197, 10.063], [6.461, 5.604, 10.105], [3.351, 5.693, 10.132], [3.297, 11.173, 10.14], [4.806, 8.48, 10.198], [4.855, 2.703, 10.219], [1.666, 0.964, 10.562], [1.647, 6.506, 10.622], [6.459, 3.727, 10.66], [6.449, 9.376, 10.771], [3.128, 9.324, 10.748], [4.905, 0.852, 10.785], [4.936, 6.597, 10.798], [3.182, 3.759, 10.786], [2.7, 3.713, 12.607], [1.749, 1.262, 12.675], [1.787, 6.026, 12.712], [2.029, 9.231, 12.698], [5.746, 10.967, 12.749], [0.075, 3.702, 12.832], [5.643, 7.34, 12.795], [4.313, 2.124, 13.425], [3.404, 10.982, 13.671], [3.387, 7.488, 13.748], [0.109, 9.195, 14.201], [0.052, 5.638, 14.38], [0.103, 1.644, 14.361], [2.536, 5.673, 15.396], [2.48, 1.523, 15.428], [2.588, 9.284, 15.49], [5.421, 3.672, 15.46], [5.13, 10.993, 15.506], [5.143, 7.522, 15.527], [1.085, 11.041, 16.548], [1.297, 3.622, 16.463], [1.14, 7.424, 16.512], [4.365, 9.251, 17.269], [4.396, 1.806, 17.05], [4.416, 5.472, 17.058], [1.876, 9.234, 18.259], [1.9, 1.764, 18.185], [1.914, 5.504, 18.174], [5.786, 11.168, 18.265], [5.869, 3.634, 18.212], [5.82, 7.324, 18.25], [3.321, 11.113, 19.303], [3.346, 3.643, 19.228], [3.341, 7.35, 19.267], [0.071, 9.218, 19.974], [0.091, 1.789, 19.939], [0.116, 5.493, 19.922], [2.615, 9.191, 21.024], [2.59, 1.793, 20.936], [2.582, 5.515, 20.982], [5.144, 11.098, 21.028], [5.126, 3.683, 20.977], [5.125, 7.324, 21.022], [1.188, 11.066, 22.013], [1.135, 3.652, 22.037], [1.116, 7.381, 22.076], [4.435, 9.205, 22.739], [4.437, 1.788, 22.665], [4.34, 5.504, 22.773], [1.858, 9.213, 23.854], [1.938, 1.719, 23.641], [1.769, 5.538, 23.756], [5.895, 11.133, 23.781], [5.785, 3.668, 23.755], [5.798, 7.317, 23.834], [3.486, 11.056, 24.68], [3.145, 3.625, 24.793], [3.27, 7.373, 24.817]]}, "structure_relaxed_in_r2scan": {"lattice_angstrom": [[6.478, 0.0, 0.0], [0.0, 11.219, 0.0], [0.996, -5.373, 42.119]], "species": ["Ge", "Ge", "Ge", "Pd", "Pd", "Pd", "Pd", "Pd", "Pd", "O", "Pd", "Ge", "Ge", "Ge", "Ge", "Ge", "Ge", "O", "O", "O", "O", "O", "O", "O", "O", "Zn", "Zn", "Zn", "Zn", "Zn", "Zn", "Zn", "Zn", "O", "O", "O", "O", "O", "O", "O", "O", "Zn", "Zn", "Zn", "Zn", "Zn", "Zn", "Zn", "Zn", "O", "O", "O", "O", "O", "O", "O", "O", "Zn", "Zn", "Zn", "Zn", "Zn", "Zn", "Zn", "Zn", "O", "O", "O", "O", "O", "O", "O", "O", "Zn", "Zn", "Zn", "Zn", "Zn", "Zn", "Zn", "Zn", "O", "O", "O", "O", "O", "O", "O", "O", "Zn", "Zn", "Zn", "Zn", "Zn", "Zn", "Zn", "Zn", "O", "O", "O", "O", "O", "O", "O", "O", "Zn", "Zn", "Zn", "Zn", "Zn", "Zn", "Zn", "Zn", "O", "O", "O", "O", "O", "O", "O", "O", "Zn", "Zn", "Zn", "Zn", "Zn", "Zn", "Zn", "Zn", "O", "O", "O", "O", "O", "O", "O", "O", "Zn", "Zn", "Zn", "Zn", "Zn", "Zn", "Zn", "Zn", "O", "O", "O", "O", "O", "O", "O", "O", "Zn", "Zn", "Zn", "Zn", "Zn", "Zn", "Zn", "Zn", "O", "O", "O", "O", "O", "O", "O", "O", "Ge", "Pd", "Pd", "Pd", "Pd", "Pd", "Pd", "Pd", "Ge", "Ge", "Ge", "Ge", "Ge", "Pd", "Pd", "Pd", "Pd", "Pd", "Pd", "Ge", "Ge", "Ge", "Ge", "Ge", "Ge", "Pd", "Pd", "Pd", "Pd", "Pd", "Pd", "Ge", "Ge", "Ge", "Ge", "Ge", "Ge", "Pd", "Pd", "Pd", "Pd", "Pd", "Pd", "Ge", "Ge", "Ge", "Ge", "Ge", "Ge", "Pd", "Pd", "Pd", "Pd", "Pd", "Pd", "Ge", "Ge", "Ge"], "cartesian_positions_angstrom": [[5.581, 7.224, -16.698], [5.606, 3.329, -16.382], [5.585, 10.841, -16.417], [1.682, 6.843, -15.824], [1.576, 10.928, -15.715], [3.887, 9.079, -15.787], [2.014, 3.632, -15.674], [3.936, 1.359, -15.588], [4.235, 5.363, -15.562], [0.088, 2.85, -14.831], [0.01, 8.76, -15.0], [5.48, 1.803, -13.799], [5.266, 6.938, -13.826], [1.9, 0.835, -13.579], [3.262, 3.761, -13.577], [3.191, 9.203, -13.493], [1.662, 6.464, -13.485], [0.191, 0.882, -12.705], [4.828, 3.205, -12.703], [2.311, 2.399, -12.664], [2.018, 8.072, -12.613], [0.06, 6.23, -12.624], [4.651, 8.342, -12.66], [2.786, 10.749, -12.529], [2.642, 5.19, -12.52], [0.012, 0.061, -10.848], [1.673, 2.759, -10.801], [4.858, 2.835, -10.754], [6.467, 5.595, -10.748], [4.871, 8.374, -10.707], [1.634, 8.397, -10.69], [3.226, 11.17, -10.63], [3.18, 5.576, -10.625], [6.488, 9.401, -10.213], [4.848, 0.94, -10.182], [0.063, 3.719, -10.187], [1.613, 0.918, -10.08], [4.824, 6.494, -10.11], [3.249, 3.703, -10.051], [1.576, 6.542, -10.037], [3.264, 9.299, -10.039], [0.026, 3.727, -8.184], [6.482, 9.366, -8.194], [4.864, 0.935, -8.176], [1.614, 0.932, -8.116], [4.853, 6.524, -8.122], [3.243, 3.722, -8.09], [1.602, 6.541, -8.075], [3.248, 9.332, -8.075], [3.252, 0.005, -7.516], [4.889, 2.794, -7.529], [4.893, 8.402, -7.521], [6.464, -0.007, -7.524], [1.598, 8.427, -7.503], [3.233, 5.604, -7.489], [6.462, 5.578, -7.506], [1.615, 2.798, -7.493], [-0.006, 5.599, -5.526], [1.612, 8.421, -5.521], [-0.005, -0.001, -5.541], [1.618, 2.802, -5.518], [3.238, 5.608, -5.511], [4.87, 8.414, -5.535], [3.245, 0.004, -5.531], [4.869, 2.8, -5.545], [4.86, 6.546, -4.909], [6.475, 9.356, -4.905], [4.861, 0.936, -4.91], [6.478, 3.735, -4.903], [1.613, 6.546, -4.912], [3.245, 9.347, -4.918], [1.618, 0.927, -4.913], [3.247, 3.732, -4.912], [4.858, 6.545, -2.929], [6.478, 9.35, -2.929], [4.858, 0.935, -2.929], [6.478, 3.74, -2.929], [1.619, 6.545, -2.929], [3.239, 9.35, -2.929], [1.619, 0.935, -2.929], [3.239, 3.74, -2.929], [0.0, 5.61, -2.296], [1.619, 8.415, -2.296], [0.0, 0.0, -2.296], [1.619, 2.805, -2.296], [3.239, 5.61, -2.296], [4.858, 8.415, -2.296], [3.239, 0.0, -2.296], [4.858, 2.805, -2.296], [0.0, 5.61, -0.316], [1.619, 8.415, -0.316], [0.0, 0.0, -0.316], [1.619, 2.805, -0.316], [3.239, 5.61, -0.316], [4.858, 8.415, -0.316], [3.239, 0.0, -0.316], [4.858, 2.805, -0.316], [4.858, 6.545, 0.316], [6.478, 9.35, 0.316], [4.858, 0.935, 0.316], [6.478, 3.74, 0.316], [1.619, 6.545, 0.316], [3.239, 9.35, 0.316], [1.619, 0.935, 0.316], [3.239, 3.74, 0.316], [4.858, 6.545, 2.296], [6.478, 9.35, 2.296], [4.858, 0.935, 2.296], [6.478, 3.74, 2.296], [1.619, 6.545, 2.296], [3.239, 9.35, 2.296], [1.619, 0.935, 2.296], [3.239, 3.74, 2.296], [0.0, 5.61, 2.929], [1.619, 8.415, 2.929], [0.0, 0.0, 2.929], [1.619, 2.805, 2.929], [3.239, 5.61, 2.929], [4.858, 8.415, 2.929], [3.239, 0.0, 2.929], [4.858, 2.805, 2.929], [0.001, 5.606, 4.919], [1.614, 8.402, 4.921], [0.0, -0.004, 4.918], [1.618, 2.806, 4.922], [3.246, 5.608, 4.912], [4.848, 8.414, 4.909], [3.244, -0.009, 4.914], [4.855, 2.793, 4.905], [4.86, 6.548, 5.532], [6.469, 9.341, 5.519], [4.858, 0.932, 5.534], [6.465, 3.733, 5.524], [1.626, 6.53, 5.533], [3.232, 9.342, 5.532], [1.625, 0.93, 5.512], [3.247, 3.739, 5.527], [3.273, 3.737, 7.509], [4.871, 6.569, 7.518], [1.644, 0.91, 7.498], [3.22, 9.333, 7.524], [6.426, 3.721, 7.511], [4.859, 0.924, 7.525], [1.639, 6.5, 7.527], [6.446, 9.325, 7.505], [1.62, 2.812, 8.035], [1.593, 8.385, 8.091], [0.014, -0.016, 8.083], [6.47, 5.592, 8.1], [3.25, 11.2, 8.131], [3.279, 5.594, 8.157], [4.835, 8.419, 8.179], [4.839, 2.775, 8.208], [1.561, 2.812, 9.975], [1.528, 8.358, 10.07], [0.054, 11.17, 10.063], [6.453, 5.591, 10.093], [3.363, 5.673, 10.14], [3.286, 11.172, 10.143], [4.79, 8.475, 10.2], [4.857, 2.678, 10.238], [1.653, 0.962, 10.553], [1.646, 6.474, 10.591], [6.455, 3.718, 10.645], [6.458, 9.343, 10.774], [3.11, 9.32, 10.735], [4.915, 0.815, 10.767], [4.944, 6.598, 10.791], [3.198, 3.738, 10.765], [2.709, 3.697, 12.602], [1.735, 1.278, 12.676], [1.803, 6.021, 12.706], [2.008, 9.237, 12.7], [5.71, 10.94, 12.755], [0.024, 3.719, 12.838], [5.686, 7.422, 12.79], [4.311, 2.123, 13.464], [3.359, 10.998, 13.729], [3.399, 7.472, 13.743], [0.124, 9.232, 14.298], [0.085, 5.651, 14.381], [0.109, 1.7, 14.404], [2.568, 5.673, 15.42], [2.486, 1.572, 15.46], [2.584, 9.26, 15.477], [5.394, 3.725, 15.444], [5.117, 11.051, 15.491], [5.136, 7.469, 15.501], [1.08, 11.057, 16.532], [1.3, 3.652, 16.473], [1.134, 7.422, 16.517], [4.369, 9.263, 17.262], [4.41, 1.833, 17.08], [4.424, 5.501, 17.116], [1.855, 9.242, 18.252], [1.891, 1.786, 18.2], [1.898, 5.503, 18.188], [5.81, 11.18, 18.258], [5.891, 3.652, 18.197], [5.843, 7.366, 18.251], [3.337, 11.128, 19.268], [3.366, 3.649, 19.23], [3.353, 7.361, 19.264], [0.088, 9.257, 19.984], [0.102, 1.806, 19.945], [0.119, 5.516, 19.955], [2.619, 9.231, 21.032], [2.618, 1.787, 20.953], [2.612, 5.506, 20.975], [5.134, 11.134, 21.019], [5.126, 3.673, 20.977], [5.124, 7.378, 21.033], [1.169, 11.093, 21.975], [1.15, 3.641, 22.037], [1.132, 7.392, 22.044], [4.446, 9.238, 22.728], [4.423, 1.806, 22.683], [4.354, 5.555, 22.748], [1.85, 9.264, 23.837], [1.911, 1.675, 23.658], [1.808, 5.559, 23.722], [5.889, 11.142, 23.779], [5.773, 3.707, 23.727], [5.832, 7.373, 23.842], [3.492, 11.059, 24.677], [3.036, 3.605, 24.804], [3.242, 7.415, 24.796]]}}], "notes_on_the_results": {"known_limit": "This design's search didn't favour stoichiometric faces.", "notes": ["in cells 1 and 2 the two interfaces together hold much more O than the semiconductor's formula gives, as the search could add and remove atoms; a real contact with less O to draw on could have another barrier", "the chemical potentials given are in the middle of the range that the two crystals allow; the search could add or remove atoms at those, as if from a reservoir, and the interface energy includes what that gained; had the two crystals been their only source, with pure elements left over, the same cells would give about 2.0 J/m², or less if those elements reacted in turn", "at electron barriers under 0.37 eV the Fermi level is inside r²SCAN's own conduction band, whose electrons may hold the barrier up"]}, "run_times": ["structure search with the learned potential PET-MAD, 2 runs (104 to 227 atoms): 579 to 1,373 s each on 16 vCPUs (AMD EPYC).", "r²SCAN relaxation in our DFT code, 2 runs (104 to 227 atoms): 64 to 544 s each on 16 vCPUs (AMD EPYC).", "r²SCAN single point in our DFT code (104 atoms): 287 s on 16 vCPUs (AMD EPYC).", "r²SCAN single point in our DFT code (227 atoms): 172 s on 60 vCPUs (AMD EPYC)."]}